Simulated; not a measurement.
{"formula": "C14H15N5S2", "space_group": "P-1", "property": "refractive index and optical absorption", "method": {"name": "r²SCAN+rVV10 by independent particles, moved to HSE06's gap, without excitons, local fields, phonons or spin–orbit coupling", "program": "dft", "known_error": "In our tests on three crystals of molecules or rare-gas atoms the refractive index was 6 to 9% too high, partly because their relaxed cells are denser than the measured ones."}, "notes": ["Local fields, which are strong in a molecule or a molecular ion, would lower the index most along its bonds, and can halve the birefringence.", "The onsets rest on HSE06's gap, which is too narrow in such crystals, and leave out excitons, which lower a real edge and so take back much of that error, or reverse it. In our two tests, that gap lay 0.3 and 0.4 eV above the measured edge of absorption.", "Coordinates of k are in the reciprocal axes of the conventional cell.", "The remaining notes are on the crystal's structure and ground state.", "In a crystal of molecules, the gap in r²SCAN+rVV10 was typically 35 to 45% narrower than by G₀W₀ in our tests."], "values": {"refractive_index_at_long_wavelengths": 1.88, "electronic_permittivity": 3.53, "refractive_index_at_589_nm": 1.97, "refractive_index_at_589_nm_by_polarisation": {"at 23° from a": 1.74, "at 41° from b": 1.96, "at 52° from b": 2.19}, "birefringence_at_long_wavelengths": 0.318, "birefringence_at_589_nm": 0.448, "abbe_number": 9.0, "onset_of_direct_absorption_at_1_per_μm_eV": 3.0, "onset_above_band_gap_eV": 0.04, "onset_of_direct_absorption_at_10_per_μm_eV": 3.04, "direct_absorption_at_589_nm_per_μm": 0, "efficiency_of_an_ideal_solar_cell_0.5_μm_thick_by_direct_absorption_percent": 4.0}, "structure": {"cell": {"a": 6.905, "b": 7.798, "c": 14.072, "alpha": 106.81, "beta": 89.43, "gamma": 95.58}, "sites": [["C", "2i", 0.0319, 0.4115, 0.338], ["C", "2i", 0.0485, 0.159, 0.4025], ["C", "2i", 0.1291, 0.269, 0.3472], ["C", "2i", 0.1293, 0.8084, 0.552], ["C", "2i", 0.1461, 0.5541, 0.6161], ["C", "2i", 0.1645, 0.7579, 0.1911], ["C", "2i", 0.2262, 0.6662, 0.5616], ["C", "2i", 0.2178, 0.8792, 0.893], ["C", "2i", 0.224, 0.0081, 0.8422], ["C", "2i", 0.2627, 0.0987, 0.04], ["C", "2i", 0.2598, 0.2287, 0.9894], ["C", "2i", 0.252, 0.4011, 0.6264], ["C", "2i", 0.2751, 0.4239, 0.0427], ["C", "2i", 0.4497, 0.6876, 0.2687], ["H", "2i", 0.096, 0.4981, 0.2957], ["H", "2i", 0.0593, 0.6844, 0.1333], ["H", "2i", 0.0933, 0.792, 0.2628], ["H", "2i", 0.1264, 0.0492, 0.4098], ["H", "2i", 0.1944, 0.8931, 0.509], ["H", "2i", 0.1539, 0.2914, 0.6387], ["H", "2i", 0.223, 0.883, 0.1769], ["H", "2i", 0.2691, 0.2456, 0.3127], ["H", "2i", 0.1946, 0.7371, 0.8532], ["H", "2i", 0.2124, 0.9701, 0.7618], ["H", "2i", 0.27, 0.4784, 0.9116], ["H", "2i", 0.2817, 0.139, 0.1201], ["H", "2i", 0.2792, 0.6712, 0.013], ["H", "2i", 0.3388, 0.3459, 0.5617], ["H", "2i", 0.3646, 0.6409, 0.5254], ["N", "2i", 0.2418, 0.9239, 0.9917], ["N", "2i", 0.245, 0.1832, 0.8906], ["N", "2i", 0.2663, 0.5347, 0.9861], ["N", "2i", 0.2955, 0.4622, 0.1386], ["N", "2i", 0.319, 0.6436, 0.1925], ["S", "2i", 0.415, 0.4945, 0.7336], ["S", "2i", 0.4774, 0.8874, 0.3527]], "relaxed_in": "r²SCAN+rVV10", "starting_structure": "a measured one from the Crystallography Open Database"}, "ground_state": {"method": "r²SCAN+rVV10", "program": "dft", "energy_above_hull_meV_per_atom": 237, "magnetic_order": "none"}, "notes_on_the_results": {"notes": ["Every transition is moved up by 0.83 eV, which makes the least direct gap 3.00 eV, as in HSE06. The band gap in HSE06 is 2.96 eV, and without phonons nothing is absorbed between the two.", "The transition across r²SCAN+rVV10's least direct gap, at a point near k = (−0.11, 0.11, 0.22), is weak: its Kane energy 2|p|²/m is 0.22 eV, as a mean over polarisations. That is summed over the 2 transitions within about 0.03 eV of the lowest. The first transition at that point whose mean Kane energy is 1 eV or more lies 1.59 eV higher. But absorption is strong just above that gap, so the transition across the least direct gap doesn't describe the edge.", "Some polarisation reaches 1 per μm at 3.00 eV, and at 3.63 eV all of them do, a spread of 0.63 eV. The first polarisation lies at 46° from c and the last at 20° from a, 73° apart. In between, the strongest absorption falls back to 0.00 per μm, at 3.48 eV.", "Up to 10 eV, the mean ε₂, smoothed by 0.1 eV, has 6 peaks, of which the lowest in energy and the most prominent are 2.8 at 3.2 eV, 2.4 at 4.6 eV, 4.1 at 6.0 eV and 2.7 at 7.4 eV.", "Sunlight (AM1.5G) offers 2.1 mA/cm² above the band gap of 2.96 eV, of which a film 500 nm thick on a mirror, with no reflection at its front, absorbs 1.6. With only the radiative loss of a perfect absorber with that gap, a film's efficiency would be 4.0%.", "The remaining notes are on the crystal's structure and ground state.", "Its volume ends 7% smaller than in the measured structure from which it began. The calculation leaves out thermal and zero-point expansion."]}, "run_times": {"this_property": ["HSE06 single point with band energies (72 atoms, 12 k-points, bands at 9 k-points): 27 s on 32 vCPUs (Intel Xeon).", "r²SCAN+rVV10 single point with independent-particle optics (72 atoms, 30 k-points, 282 bands, k·p interpolation between the k-points): 48 s on 16 vCPUs (Intel Xeon).", "r²SCAN+rVV10 single point with independent-particle optics (72 atoms, 30 k-points, 1 k-point for the optics, 93 empty bands): 51 s on 16 vCPUs (Intel Xeon).", "Together these used 41 vCPU-minutes."]}}